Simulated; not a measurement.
{"formula": "Y4CuIn3", "space_group": "P4/mmm", "property": "magnetic moments under pressure", "method": {"name": "r²SCAN, from cells of slightly less and more volume with the shape and atoms relaxed, at 0 K", "program": "dft", "known_error": "In our tests of r²SCAN on three strongly magnetic metals, the net moment's fall with pressure was within 12% of the measured one in two of them, but three times too small in YFe₂, and in 29 crystals whose d ln m/d ln V was 1 or more, another meta-GGA found no magnetic order in half, and typically differed by a factor of two in the rest."}, "caution": "The crystal's structure or ground state is in some doubt; see the notes after the results.", "structure": {"cell": {"a": 3.531, "c": 16.09}, "sites": [["Y", "2g", 0, 0, 0.1044], ["Y", "2g", 0, 0, 0.3675], ["Cu", "1c", 0.5, 0.5, 0], ["In", "1d", 0.5, 0.5, 0.5], ["In", "2h", 0.5, 0.5, 0.2355]], "relaxed_in": "r²SCAN", "starting_structure": "a calculated one from the Alexandria database"}, "values": {"log_moment_slope_with_log_volume": 0.28, "hydrostatic_bulk_modulus_GPa": 64.5}, "ground_state": {"method": "r²SCAN", "program": "dft", "energy_above_hull_meV_per_atom": 39, "magnetic_order": "antiferromagnetic", "kind_of_order_is_decided_in_this_method": false}, "notes_on_the_results": {"notes": ["With 2% less and more volume (steps of 0.02 in ln V), and the shape and atoms relaxed, in the same magnetic order, the pressure changes by +1.34 and −1.24 GPa, which is a bulk modulus of 64.5 GPa. Each 1% of volume changes a by 0.36% and c by 0.29%.", "The integral of the spin density's size, which is 0.09 μB per atom, changes by −0.49% when squeezed and by +0.64% when stretched, so d ln m/d ln V is 0.28.", "The remaining notes are on the crystal's structure and ground state.", "The magnetic order is undecided, since the lowest states are too close to rank with confidence. Only some starts reach its moments, and DFT often gives such a metal moments that the real one lacks, so this one's may not be real."]}, "run_times": {"this_property": ["r²SCAN relaxation in a fixed cell, 5 runs (16 atoms, 242 k-points, spin-polarised): from 23 s (1 step) to 41 s (3 steps) on 16 vCPUs (AMD EPYC), summing to 2.7 min."]}}